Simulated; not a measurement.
{"formula": "Lu6NpO12", "space_group": "R-3", "property": "magnetic ground state among collinear orders", "method": {"name": "r²SCAN", "program": "dft", "known_error": "On compounds of Ce, Yb and the actinides in our tests, it told rightly whether a magnet has a net moment or is an antiferromagnet in 29 of 41, and gave moments to 30 of 43 that have no magnetic order."}, "notes": ["The moments are spins alone, and a site's is that within a sphere whose radius is about 0.4 of its atom's shortest bond.", "A label such as O2 counts that element's sites, in the structure's order.", "The values with spin–orbit coupling rest on a further run, with no atom moved and the spins started along c. All the others leave it out. A small change in an actinide's spin doesn't show that the coupling matters little.", "A partly filled 5f shell has several states in r²SCAN, and a calculation can end in one that is up to 0.1 eV per atom above the lowest, with another gap and another ranking of the magnetic orders.", "The moments on neptunium are the spins alone, without the orbital moment, which opposes the spin and is usually as large or larger. The real moments on neptunium, and their order, may be quite different, or they may vanish.", "r²SCAN puts the filled 5f levels of neptunium too high and the empty ones too low, so the real gap may be much wider than r²SCAN's, as it was by 1.5 to 2 eV in our tests of three dioxides.", "With spin–orbit coupling a gap in r²SCAN is usually too narrow, so it needn't be nearer the real one than the gap without."], "caution": "Some of these results are doubtful; see the notes after them.", "structure": {"cell": {"a": 9.752, "c": 9.177}, "sites": [["Lu", "18f", 0.0358, 0.2503, 0.6401], ["Np", "3a", 0, 0, 0], ["O", "18f", 0.0286, 0.2186, 0.3963], ["O", "18f", 0.0328, 0.1958, 0.8841]], "relaxed_in": "r²SCAN", "starting_structure": "a guess, made by putting other elements into another crystal's structure, and relaxing or resizing it with learned potentials"}, "values": {"magnetic_order": "ferromagnetic", "kind_of_order_is_decided_in_this_method": false, "net_moment_μB_per_formula_unit": 1.0, "magnetisation_T": 0.046, "site_moments_μB": {"Np": 1.02, "O2": -0.04}, "with_spin_orbit": {"sizes_of_spin_moments_μB": {"Np": 0.94}, "net_spin_moment_μB_per_formula_unit": 0.94}, "without_it_on_the_same_k_points": {"sizes_of_spin_moments_μB": {"Np": 1.02}, "net_spin_moment_μB_per_formula_unit": 1.0}}, "ground_state": {"method": "r²SCAN", "program": "dft", "energy_above_hull_meV_per_atom": 0}, "notes_on_the_results": {"notes": ["The lowest orders that were compared lie within 1 meV per magnetic atom of each other, so in this method the crystal would order only below about 10 K, if at all, unless other pairs of spins couple more strongly.", "The magnetic order is undecided, since the lowest states are too close to rank with confidence. One of them has opposed spins and no net moment, and the values are for another.", "This is the lowest state found from five collinear starts. With the full k-points, and relaxed only where that promised a gain, the best other state, in which the share of Np–Np pairs that are opposed is all at 6.41 Å, lies within 0.1 meV per Np of it."]}}